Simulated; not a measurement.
{"formula": "Ca3Mg", "space_group": "P4/mmm", "property": "optical response and colour of a metal", "method": {"name": "r²SCAN", "program": "dft", "known_error": "In our tests on 21 metals, its reflectance near 633 nm missed the measured one by 4 percentage points in the median, but by 19 to 28 in copper, TiN and AuAl₂, and in an earlier test by 38 in VN."}, "notes": ["The spectrum is that of independent particles, without local fields or spin–orbit coupling. The free electrons' damping isn't calculated, but taken as 0.1 eV. The transitions between bands are smeared by 0.1 eV, and their lifetimes, which would smooth peaks and dips, are left out.", "A reflectance is a flat surface's at normal incidence, and the colour is that of its mirror reflection in daylight. They and ε are means over polarisations. The film is free-standing and has that mean ε, and the sunlight is AM1.5G. The sphere is far smaller than the wavelength, and a value for a range is a mean over photon energy. The dip is the lowest clear local minimum from 390 to 750 nm, and its place is only rough.", "The lowest plasmon is taken as the first energy at which ε₁ rises through zero with an ε₂ under 2, or under 5 if that zero is sharp. The strongest peak of energy loss can lie far higher. Over 8 eV ε₁ often grazes zero, so the plasmon can be many eV wide, and another zero could have counted. Its energy hasn't been tested against measurement."], "structure": {"cell": {"a": 3.967, "c": 9.502}, "sites": [["Ca", "1a", 0, 0, 0], ["Ca", "2h", 0.5, 0.5, 0.2913], ["Mg", "1b", 0, 0, 0.5]], "relaxed_in": "r²SCAN", "starting_structure": "a calculated one from the Alexandria database"}, "values": {"unscreened_plasma_energy_of_free_electrons_eV": 4.57, "least_unscreened_plasma_energy_over_polarisations_eV": 4.45, "polarisation_of_plasmon_and_onset": "none, as they are those of the mean ε", "lowest_plasmon_eV": 8.94, "interband_onset_eV": null, "reflectance_percent": {"450 nm": 52, "550 nm": 68, "633 nm": 73, "650 nm": 73}, "permittivity_at_633_nm": {"ε1": -8.3, "ε2": 5.0}, "dip_in_reflectance": {"wavelength_nm": 420, "reflectance_percent": 51}, "interband_ε2": {"0.5 eV": 35, "0.75 eV": 25, "1 eV": 21, "1.25 eV": 9.4, "1.5 eV": 6.2, "2 eV": 4.4, "3 eV": 3.8, "5 eV": 2.8}, "plasmonic_quality_−ε1/ε2_at_633_nm": 1.7, "colour_CIELAB": {"L*": 86, "a*": 1, "b*": 14, "C*": 14}, "sunlight_absorbed_by_an_opaque_piece_percent": 26, "daylight_through_a_10_nm_film_percent": 62, "width_of_hyperbolic_range_eV": 0.0, "absorption_of_a_small_sphere_in_water_um2_per_um3": {"400 to 700 nm": 58, "700 to 1350 nm": 5.1}, "mean_interband_ε2_from_800_to_2500_nm": 18}, "ground_state": {"method": "r²SCAN", "program": "dft", "energy_above_hull_meV_per_atom": 15, "magnetic_order": "none"}, "notes_on_the_results": {"notes": ["The free electrons' plasma energy is 4.57 eV (4.5 across c and 4.8 along c). The mean ε₁ first rises through zero at 4.55 eV, but with an ε₂ of 2.1 that is too damped to count as a plasmon. With such a loss a zero counts only if its width is under a fifth of its energy, and this one's width is 3.07 eV. The lowest zero that is sharp, or has little loss, is the plasmon at 8.94 eV. By axis, the lowest plasmons are: none under 8 eV (a zero at 4.64 eV is too damped) across c and 4.43 eV along c.", "Up to 8 eV, the mean ε₂ of the transitions between bands has a local peak of 3.5 at 5.4 eV. It is already over 1 at 0.3 eV, the lowest energy that is looked at, so no onset is given. A clear window, in which it stays under 1 just above the plasmon, is looked for only where the plasmon lies under 5 eV.", "At 633 nm, depending on the polarisation, it reflects 74% across c and 70% along c, a contrast of 4 points.", "Between 0.5 and 5 eV, a small sphere of it in water absorbs with its most prominent peak at 3.59 eV, where its cross-section for each volume is 155 μm² per μm³ and ε is −3.3 + 2.2i for the polarisation that absorbs most. The sphere's plasmon needs ε₁ near −3.5 and a small ε₂.", "From 4.91 eV to 5.21 eV, ε₁ is negative for one polarisation and positive for another, and that is the widest of several such stretches. But to count as hyperbolic it has to be larger in size than ε₂ in both, and no such range is 0.05 eV wide. Within that stretch it comes nearest at 4.93 eV, where ε is 0.07 + 2.7i across c and −0.09 + 3.1i along c."]}, "run_times": {"this_property": ["r²SCAN single point with independent-particle optics (4 atoms, 384 k-points, 192-point k-mesh for the optics, 77 bands, k·p interpolation between the k-points): 37 s on 4 vCPUs (AMD EPYC)."]}}